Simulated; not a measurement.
{"formula": "NbSeI", "space_group": "R3m", "property": "relaxed structure and formation energy", "method": {"name": "r²SCAN+rVV10", "program": "dft", "known_error": "On compounds with a large volume per atom in our tests, it missed measured formation enthalpies by 0.06 eV per atom and volumes by 1.7% on average. Its competing phases and elements may have used one too. Put on one zero, their energies agreed within 0.13 meV per atom in nine of ten, but about one magnetic run in fifty ended in another state."}, "notes": ["A learned potential took the relaxation's first steps, and DFT finished it. No distortion of lower symmetry was looked for, except any that an order of spins or orbitals brings, so the crystal may be unstable against one.", "The values with spin–orbit coupling rest on a further run, with no atom moved and the spins started along c. All the others leave it out.", "The hull is built from a list of measured and predicted phases of these elements, in the same method. Most of those were relaxed by a learned potential and then loosely by DFT, which in a few left the potential's cell as it was.", "In our tests the cohesive energies of 22 transition metals missed by 0.4 eV per atom on average, and a compound carries its elements' errors in proportion.", "A label such as Nb1 counts that element's sites, in the structure's order.", "The formation energy is relative to bcc Nb, trigonal Se and solid I₂.", "Without a U, the gap in r²SCAN+rVV10 of a compound with moments on an open d shell can be several times too narrow.", "r²SCAN+rVV10 can choose the wrong magnetic order, or give one to a crystal that really has none."], "caution": "Some of these results are doubtful; see the notes after them.", "values": {"formation_energy_eV_per_atom": -0.913, "energy_above_hull_meV_per_atom": 0, "cohesive_energy_eV_per_atom": 4.56, "band_gap_eV": 0.55, "gap_is_direct": false, "least_direct_gap_eV": 0.82, "density_g_per_cm3": 6.24, "volume_Å3_per_atom": 26.52, "magnetic_order": "ferromagnetic", "kind_of_order_is_decided_in_this_method": false, "net_moment_μB_per_formula_unit": 0.5, "formation_energy_with_spin_orbit_eV_per_atom": -0.904, "band_gap_with_spin_orbit_eV": 0.51, "dimensions_of_bonding": 3, "is_polar": true, "nearest_neighbours_Å": {"Nb–Se": 2.53, "Nb–I": 2.98}, "neighbours": {"Nb1": "3 Se at 2.57 Å, 3 Nb at 2.87 Å and 3 I at 3.06 Å [NbSe₃I₃ octahedron, angles 76 to 108°]", "Nb2": "3 Se (2 at 2.53 and 1 at 2.55 Å), 3 Nb (1 at 2.87 and 2 at 3.13 Å) and 3 I (1 at 2.98 and 2 at 3.02 Å) [NbSe₃I₃ octahedron, angles 77 to 110°]", "Se1": "3 Nb at 2.55 Å", "Se2": "3 Nb (2 at 2.53 and 1 at 2.57 Å)", "I1": "3 Nb at 2.98 Å", "I2": "3 Nb (2 at 3.02 and 1 at 3.06 Å)"}, "lowest_mixture_of_other_formulas": [{"formula": "Nb3SeI7", "space_group": "P3m1", "share_of_atoms": 0.524, "formation_energy_eV_per_atom": -0.741, "structure_is_by_analogy": true}, {"formula": "Nb5Se8", "space_group": "P6_3/mmc", "share_of_atoms": 0.309, "formation_energy_eV_per_atom": -1.054, "structure_is_by_analogy": true}, {"formula": "Nb3Se4", "space_group": "P6_3/m", "share_of_atoms": 0.167, "formation_energy_eV_per_atom": -1.03, "structure_is_from": "the Materials Project"}], "energy_above_that_mixture_meV_per_atom": -27}, "measured": ["Measured at an unlisted temperature, in space group F-43m: a = 10.782 Å (Zhurnal Neorganicheskoi Khimii 26, 2701, 1981; COD 1529923). The relaxed volume is 1.6% larger. The relaxed crystal is less symmetric than the measured one: its cell's shape differs by strains of up to 2.0%, and its atoms are displaced by up to 0.11 Å.", "Measured on NbSeI (F-43m): volume 26.11 Å³/atom (diffraction).", "Measured on NbSeI (F-43m): volume 25.95 Å³/atom (diffraction)."], "structure": {"cell": {"a": 7.74, "c": 18.4}, "sites": [["Nb", "3a", 0, 0, 0], ["Nb", "9b", 0.1348, 0.8652, 0.8785], ["Se", "3a", 0, 0, 0.7804], ["Se", "9b", 0.1548, 0.8452, 0.6165], ["I", "3a", 0, 0, 0.2848], ["I", "9b", 0.1626, 0.8374, 0.1165]], "relaxed_in": "r²SCAN+rVV10", "before_relaxation": {"source": "a measured one from the Crystallography Open Database", "space_group": "F-43m", "cell": {"a": 10.782}, "sites": [["Nb", "16e", 0.0973, 0.0973, 0.0973], ["Se", "16e", 0.8664, 0.8664, 0.8664], ["I", "16e", 0.3743, 0.3743, 0.3743]]}}, "notes_on_the_results": {"notes": ["The lowest orders that were compared lie within 1 meV per magnetic atom of each other, so in this method the crystal would order only below about 10 K, if at all, unless other pairs of spins couple more strongly.", "The crystal's relaxation began in space group F-43m with 12 atoms in the primitive cell, and didn't keep that symmetry.", "Through its 3 Se and 3 I, each Nb shares edges with 6 Nb.", "Another structure of this formula, one from the Materials Project in space group Imm2, lies 1 meV per atom above the crystal, which counts as a tie, and has nearly the same volume.", "The magnetic order is undecided, since the lowest states are too close to rank with confidence.", "The starting structure's symmetry leaves electrons in a partly filled degenerate level, so strains that split it were tried too, and led to this state.", "The band gap runs from the top of the valence bands at a point near k = (0.29, 0.29, 0.14) in the majority spin to the bottom of the conduction bands at the zone-boundary point k = (0, 0.5, 1) in the other. The least direct gap within one spin lies at the zone-boundary point k = (0, 0, 1.5). Here k is in the reciprocal axes of the conventional cell."]}, "run_times": {"relaxation_and_ground_state": ["r²SCAN+rVV10 single point, 12 runs (12 atoms): from 11 s (5×5×5 k-mesh, light settings) to 36 s (4×4×4 k-mesh, spin-polarised, light settings) on 4 vCPUs (AMD EPYC), summing to 3.7 min.", "r²SCAN+rVV10 single point, 12 runs (spin-polarised): from 14 s (12 atoms, 4×4×4 k-mesh, light settings) to 51 s (24 atoms, 108 k-points, light settings) on 16 vCPUs (AMD EPYC), summing to 4.7 min.", "r²SCAN+rVV10 relaxation, 6 runs (spin-polarised): from 20 s (12 atoms, 5×5×5 k-mesh, 5 steps) to 68 s (24 atoms, 64 k-points, 6 steps) on 16 vCPUs (AMD EPYC), summing to 4.2 min.", "r²SCAN+rVV10 single point, 4 runs (12 atoms, spin-polarised, light settings): from 27 s (5×5×5 k-mesh) to 2.5 min (4×4×4 k-mesh) on 16 vCPUs (AMD EPYC), summing to 4.1 min.", "r²SCAN+rVV10 single point (12 atoms, 4×4×4 k-mesh, spin-polarised, light settings): 2.7 min on 4 vCPUs (AMD EPYC).", "r²SCAN+rVV10 single point with band energies, 4 runs (12 atoms, spin-polarised): from 17 s (5×5×5 k-mesh, bands at 11 k-points) to 30 s (5×5×5 k-mesh, bands at 64 k-points) on 16 vCPUs (AMD EPYC), summing to 89 s.", "r²SCAN+rVV10+SOC single point with band energies (12 atoms, 50 k-points, bands at 15 k-points): 94 s on 16 vCPUs (AMD EPYC).", "Together these used 4.7 vCPU-hours."]}}